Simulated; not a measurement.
{"property": "formation energy and charge levels of a defect in a 2D semiconductor or insulator", "host": "monolayer PdS₂ (pentagonal)", "formula": "PdS2", "defect": "an adatom of In", "symbol": "In_ad", "series": ["Adatoms on monolayer PdS₂, with what is put in changing", "Monolayers with In as an adatom, with the host changing"], "method": "Plane-wave PAW DFT in our DFT code, on a free-standing monolayer that repeats only in its plane, with no symmetry and no vibrations. r²SCAN+rVV10 made 106 rough relaxations in a cell of 48 sites at one k-point, from different sites, remade bonds, random moves and net spins, and from the lowest neutral shapes among 120 relaxations in a learned potential. The search had no starts from the learned potential PET-MAD. In 3,051 other cases its starts gave a neutral form over 0.1 eV (4% of a typical gap) below the other first starts' in 1.0%, and such a form of another defect in 2.4%. That test covered only neutral states. r²SCAN+rVV10 relaxed the lowest few at each charge in the main cell of 72 sites at Γ, and HSE06, which has no dispersion here, relaxed the lowest few of those, and each charge's shape at the next. r²SCAN+rVV10 also tried HSE06's lowest. rev-vdW-DF2 relaxed only r²SCAN+rVV10's lowest, or failing that HSE06's. Each of these three functionals has its own lattice, which is held. Forces were brought under 0.025 eV/Å. The charges from −2 to +2 were tried. The screened hybrid is a single point on HSE06's structure. It is r²SCAN with a share of exact exchange that follows the sheet's calculated screening, from 7% at short range to 100% at long range. Spin–orbit coupling is only in the values that name it, which are single points with any moment along the normal. Each listed charge's lowest state in the main cell was tested by our DFT code's search for lower electronic states. A charged cell is corrected to a lone defect by our own form of the dielectric-slab correction (after Komsa and others, Phys. Rev. X 4, 031044), with r²SCAN+rVV10's static polarisabilities and the far atoms' potentials. The large cell has 180 sites.", "lab_check_and_known_error": "This kind missed its lab check for levels, sites and ionisation energies, and passed it for the type of doping. The levels were measured by tunnelling in Mo and W dichalcogenides on substrates, while these sheets are free, and are themselves uncertain by 0.1 to 0.35 eV. With spin–orbit shifts added, HSE06's one-electron levels missed 21 measured depths by 0.30 eV on average (14% of the gap, against a mark of 10%), mostly by being shallower, and ordered 87% of clearly different pairs rightly. Its charge transition levels missed 12 by 0.29 eV (15%), the screened hybrid's by 0.27 (14%), and both ordered only 55% rightly. HSE06 had the measured type of doping in 24 of 26 cases, and the site, shape or spin in 10 of 14, some of them measured on thicker crystals, and two hosts' ionisation energies missed by 3% on average. Before doubtful measurements were set aside those were 25 of 29, 10 of 15 and, for three hosts, 6%. No formation energy was checked against a measurement. In r²SCAN+rVV10, and mostly in Mo and W dichalcogenides, a cell about twice as large moved formation energies and levels by 0.02 eV on average (under 1% of the mean energy or gap), though a shallow carrier's can move by 0.2. In that functional VASP repeated 49 formation energies to 0.02 eV on average (0.7% of their mean size), and 99 levels to under 0.01 eV (0.3% of the gap). In 59 cases from across this kind, a search with three times the starts found an HSE06 state that was over 0.1 eV lower (4% of a typical gap) at 10 of 195 charges, by up to 0.85 eV, though at none in a Mo or W dichalcogenide.", "definitions": "A defect counts as named while its guests stay near their sites and no other atom leaves its own by most of a bond. Other defects of the same atoms, such as swaps, weren't searched in full. Charge transition levels are thermodynamic, between the lowest shapes and spins found at each charge, and include the weakly screened energy of charging a sheet in vacuum. Of the band gaps, only the screened hybrid's and G₀W₀'s have that energy too, so a level just beyond another method's edge (a negative depth) can be inside a free sheet's gap. The screened hybrid's depths can be a few tenths of an eV too large, as its gap is mostly wider than G₀W₀'s and lacks spin–orbit coupling. A substrate or a dielectric would narrow the gap, and make donors and acceptors shallower. A carrier spreads over the cell if its mean weight on the outer half of the atoms is over 60% of that on all. A charge that is only such a carrier isn't counted, and a method that doesn't hold a charge has no value for its levels. A defect that is positive at mid-gap acts as a donor, and one that is negative as an acceptor, while a neutral one may still be a deep trap. There two charges are given where a level lies within 0.1 eV, and a neutral defect's spread carrier counts as given up. The screening length is 2π times the in-plane polarisability. One-electron levels are Kohn–Sham eigenvalues above that method's valence band, aligned by the far atoms with no charge correction. They're among the ten bands on either side of the last filled one, less those that spread over the cell. Without spin or spin–orbit coupling each holds two electrons. HSE06's solid reservoirs have r²SCAN+rVV10's cells, which are scaled to its own minimum unless they hold layers, chains or molecules. In a limit that is rich in one of the host's elements, the monolayer sets the other's, and no further compound is considered. A method in which the monolayer is unstable against its elements has no such limits. Heights count from the bent sheet, and nearest atoms are in Å from the defect's middle, with z along the normal. Moments are Hirshfeld's. A small v is a vacancy.", "notes": ["HSE06 suits metals poorly, so its formation energies that rest on metallic Pd are less sure, though the levels don't rest on that. In HSE06, r²SCAN+rVV10 and rev-vdW-DF2 that metal has a cohesion of about 3.0, 4.4 and 4.0 eV an atom.", "At the charge +2, r²SCAN+rVV10 didn't hold a further hole at the defect.", "At the charge -2, r²SCAN+rVV10 didn't hold a further electron at the defect.", "In HSE06 the charge -1 is stable over less than 0.15 eV, which is within the method's error."], "host_values": {"lattice_constants_Å": {"HSE06": [5.427, 5.524], "r²SCAN+rVV10": [5.407, 5.526], "rev-vdW-DF2": [5.435, 5.551]}, "bonds_in_HSE06_Å": {"S–S": [2.08], "Pd–S": [2.31, 2.32]}, "band_gap_eV": {"HSE06": 2.19, "screened hybrid": 2.76, "r²SCAN+rVV10": 1.44, "rev-vdW-DF2": 1.3, "r²SCAN+rVV10 with spin–orbit coupling": 1.41, "G₀W₀ from r²SCAN, on HSE06's structure": 2.49}, "valence_band_from_the_vacuum_eV": {"HSE06": -6.2, "screened hybrid": -6.53, "r²SCAN+rVV10": -5.75, "rev-vdW-DF2": -5.78, "r²SCAN+rVV10 with spin–orbit coupling": -5.75}, "static_screening_length_in_r²SCAN+rVV10_Å": 24.8, "formation_energy_eV_per_formula_unit": {"HSE06": -1.29, "r²SCAN+rVV10": -0.65, "rev-vdW-DF2": -0.58}}, "formation_energy_when_neutral_eV": {"from solid In (I4/mmm)": {"HSE06": 0.84, "r²SCAN+rVV10": 0.75, "rev-vdW-DF2": 0.57, "r²SCAN+rVV10 in the large cell": 0.76}}, "energy_released_as_the_free_neutral_atom_joins_the_sheet_eV": {"HSE06": 1.47, "r²SCAN+rVV10": 1.9, "rev-vdW-DF2": 1.85, "r²SCAN+rVV10 in the large cell": 1.89}, "charge_with_the_Fermi_level_at_mid_gap": {"HSE06": "+1", "screened hybrid": "+1", "r²SCAN+rVV10": "+1", "rev-vdW-DF2": "+1 or 0"}, "charges_stable_within_the_gap": {"HSE06": [1, 0, -1], "screened hybrid": [1, 0, -1]}, "charge_transition_levels": [{"transition": "(+1/0)", "from_the_vacuum_eV": {"HSE06": -4.91, "screened hybrid": -4.97, "r²SCAN+rVV10": -4.92, "rev-vdW-DF2": -5.04, "r²SCAN+rVV10 with spin–orbit coupling": -4.92, "r²SCAN+rVV10 in the large cell": -4.9}, "above_the_valence_band_eV": {"HSE06": 1.3, "screened hybrid": 1.56, "r²SCAN+rVV10": 0.83, "rev-vdW-DF2": 0.74, "r²SCAN+rVV10 with spin–orbit coupling": 0.83, "r²SCAN+rVV10 in the large cell": 0.85}, "below_the_conduction_band_eV": {"HSE06": 0.89, "screened hybrid": 1.2, "r²SCAN+rVV10": 0.6, "rev-vdW-DF2": 0.56, "r²SCAN+rVV10 with spin–orbit coupling": 0.59, "r²SCAN+rVV10 in the large cell": 0.58}}, {"transition": "(0/-1)", "from_the_vacuum_eV": {"HSE06": -4.13, "screened hybrid": -4.27, "r²SCAN+rVV10": -4.29, "rev-vdW-DF2": -4.38, "r²SCAN+rVV10 with spin–orbit coupling": -4.3, "r²SCAN+rVV10 in the large cell": -4.32}, "above_the_valence_band_eV": {"HSE06": 2.07, "screened hybrid": 2.26, "r²SCAN+rVV10": 1.46, "rev-vdW-DF2": 1.41, "r²SCAN+rVV10 with spin–orbit coupling": 1.45, "r²SCAN+rVV10 in the large cell": 1.44}, "below_the_conduction_band_eV": {"HSE06": 0.12, "screened hybrid": 0.5, "r²SCAN+rVV10": -0.03, "rev-vdW-DF2": -0.11, "r²SCAN+rVV10 with spin–orbit coupling": -0.03, "r²SCAN+rVV10 in the large cell": 0.0}}], "agreement_of_the_methods": "HSE06, r²SCAN+rVV10 and rev-vdW-DF2 agree on the sign of the formation energy from the elements, and span 0.27 eV, or 32% of the largest. HSE06, screened hybrid, r²SCAN+rVV10 and rev-vdW-DF2 agree on its charge at mid-gap, though a level lies close to there. From the vacuum, the 4 functionals' (+1/0) levels span 0.13 eV, or 6% of HSE06's gap. From the vacuum, the 4 functionals' (0/-1) levels span 0.25 eV, or 11% of HSE06's gap.", "states": [{"charge": 1, "method": "HSE06", "net_spin_μB": 0, "structure": "One In lies 1.83 Å beyond the sheet's outer plane of atoms, bridging two atoms, with 2 Pd at 2.97 and 3.35 Å.", "Bader_charges_e": ["In +0.76"], "one_electron_levels_in_the_gap_eV": {"HSE06": ["2.04: empty, 54% on S, 46% on Pd", "2.09: empty, 53% on S, 47% on Pd"], "r²SCAN+rVV10 with spin–orbit coupling": ["1.27 (×2): empty", "1.33 (×2): empty"]}, "charge_correction_eV": 0.84, "nearest_atoms": ["In 0.00 0.00 2.40", "Pd 0.97 1.38 -0.05", "S -2.33 0.76 0.53", "S 1.53 -2.00 0.54", "S 0.41 -0.78 -0.73", "Pd -1.75 -1.40 -0.09"]}, {"charge": 0, "method": "HSE06", "net_spin_μB": 1, "structure": "One In lies 1.69 Å beyond the sheet's outer plane of atoms, with 2 Pd at 2.75 and 3.36 Å. The sheet bends by 0.2 Å across the cell.", "largest_moments_μB": ["Pd 0.47", "S 0.09", "S 0.09", "S 0.09", "S 0.08"], "Bader_charges_e": ["In +0.70"], "one_electron_levels_in_the_gap_eV": {"HSE06": ["1.40: up, filled, 60% on S, 39% on Pd"], "r²SCAN+rVV10 with spin–orbit coupling": ["1.26: filled", "1.41: empty"]}, "nearest_atoms": ["In 0.00 0.00 2.28", "Pd -1.00 1.24 0.03", "S 2.33 0.63 0.39", "S -1.52 -2.17 0.57", "S -0.43 -0.99 -0.75", "Pd 1.74 -1.55 -0.14", "S -3.20 0.58 0.84"], "next_states_found": [{"higher_by_eV": {"HSE06": 0.16}, "net_spin_μB": 1, "structure": "One In lies 1.67 Å beyond the sheet's outer plane of atoms, with 1 S at 2.76 Å and 2 Pd at 3.06 and 3.12 Å. Of the host's atoms, these have drawn apart: S–S from 2.08 to 2.69 Å. The sheet bends by 0.2 Å across the cell."}]}, {"charge": -1, "method": "HSE06", "net_spin_μB": 0, "structure": "One S lies 0.91 Å outwards and 0.67 Å sideways from a site of S, with 2 Pd at 2.34 Å and 1 In at 2.63 Å. From it, that site's other neighbours are 1 S at 3.38 Å. One In lies 1.54 Å beyond the sheet's outer plane of atoms, in line with a site of S on the sheet's far side along the normal, with 2 S at 2.63 and 2.87 Å and 2 Pd at 2.99 and 3.15 Å. The sheet bends by 0.5 Å across the cell.", "Bader_charges_e": ["S -0.61", "In +0.59"], "one_electron_levels_in_the_gap_eV": {"HSE06": ["0.07: filled, 66% on S, 32% on Pd", "0.11: filled, 70% on S, 30% on Pd", "0.69: filled, 68% on S, 18% on Pd, 13% on In", "0.81: filled, 50% on S, 31% on In, 19% on Pd"], "r²SCAN+rVV10 with spin–orbit coupling": ["0.06 (×4): filled", "0.55 (×2): filled", "0.66 (×2): filled"]}, "charge_correction_eV": 0.76, "nearest_atoms": ["S 0.81 -0.72 1.90", "In -1.08 1.04 2.39", "S -0.93 0.93 -0.48", "Pd 2.45 0.22 0.52", "Pd -0.14 -2.53 0.76", "S 2.01 -3.24 1.13", "Pd -3.05 0.35 0.24", "S -2.25 -1.80 -0.02", "S 1.77 2.43 0.93", "Pd -0.35 3.08 0.10", "S 2.94 -1.92 -0.19", "S -3.64 2.53 0.59"], "next_states_found": [{"higher_by_eV": {"HSE06": 0.47}, "net_spin_μB": 2, "structure": "One In lies 1.51 Å beyond the sheet's outer plane of atoms, bridging two atoms, with 2 Pd at 2.82 and 2.99 Å. The sheet bends by 0.3 Å across the cell."}]}], "lowest_neutral_shapes_of_the_search": [{"method": "r²SCAN+rVV10, roughly, in the small cell", "above_the_lowest_eV": 0.0, "net_spin_μB": 1, "structure": "One In lies 1.64 Å beyond the sheet's outer plane of atoms, with 2 Pd at 2.76 and 3.24 Å. The sheet bends by 0.2 Å across the cell."}, {"method": "r²SCAN+rVV10, roughly, in the small cell", "above_the_lowest_eV": 0.04, "net_spin_μB": 1, "structure": "One In lies 1.58 Å beyond the sheet's outer plane of atoms, with 1 S at 2.76 Å and 2 Pd at 2.97 and 3.03 Å. Of the host's atoms, these have drawn apart: S–S from 2.10 to 2.73 Å. The sheet bends by 0.2 Å across the cell."}, {"method": "r²SCAN+rVV10, roughly, in the small cell", "above_the_lowest_eV": 0.04, "net_spin_μB": 1, "structure": "One In lies 1.61 Å beyond the sheet's outer plane of atoms, bridging two atoms, with 2 Pd at 2.94 and 2.98 Å. The sheet bends by 0.2 Å across the cell."}, {"method": "r²SCAN+rVV10, roughly, in the small cell", "above_the_lowest_eV": 0.14, "net_spin_μB": 1, "structure": "One In lies 1.95 Å beyond the sheet's outer plane of atoms, in a hollow, with 2 S at 2.80 and 2.93 Å and 1 Pd at 2.88 Å. Of the host's atoms, these have drawn apart: S–S from 2.10 to 2.62 Å."}], "run_times": ["r²SCAN+rVV10 single point in our DFT code (48 atoms): 17 s on 4 vCPUs (AMD EPYC).", "r²SCAN+rVV10 rough relaxations of the search, up to eight in turn, in our DFT code, 19 runs (49 atoms): 78 to 2,347 s each on 4 vCPUs (AMD EPYC 9755).", "relaxations with a learned potential, and not DFT (49 atoms): 3 s on one shared H100.", "r²SCAN+rVV10 single point in our DFT code, 5 runs (72 to 73 atoms): 18 to 85 s each on 16 vCPUs (AMD EPYC, AMD EPYC 9755).", "r²SCAN+rVV10 relaxation in our DFT code, 10 runs (73 atoms): 59 to 207 s each on 16 vCPUs (AMD EPYC 9755, Intel Xeon 6975P-C).", "HSE06 single point in our DFT code (72 atoms): 10 s on one H200.", "HSE06 relaxation in our DFT code, 9 runs (73 atoms): 12 to 30 s each on one H100.", "HSE06 search for a lower electronic state in our DFT code, 3 runs (73 atoms): 23 to 30 s each on one H100.", "r²SCAN+rVV10 search for a lower electronic state in our DFT code, 4 runs (73 atoms): 174 to 336 s each on 16 vCPUs (AMD EPYC 9755, Intel Xeon 6975P-C).", "screened hybrid single point in our DFT code (72 atoms): 20 s on one H100.", "screened hybrid single point with a search for a lower electronic state in our DFT code, 3 runs (73 atoms): 30 to 57 s each on one H100.", "rev-vdW-DF2 single point in our DFT code (72 atoms): 16 s on 16 vCPUs (AMD EPYC).", "rev-vdW-DF2 relaxation with a search for a lower electronic state in our DFT code, 3 runs (73 atoms): 61 to 138 s each on 16 vCPUs (AMD EPYC 9755, Intel Xeon 6975P-C).", "r²SCAN+rVV10 spin–orbit single point in our DFT code (72 atoms): 13 s on one H100.", "r²SCAN+rVV10 spin–orbit single point with a search for a lower electronic state in our DFT code, 3 runs (73 atoms): 14 to 21 s each on one H100.", "r²SCAN+rVV10 single point in our DFT code (180 atoms): 10 s on one H200.", "r²SCAN+rVV10 relaxation in our DFT code, 3 runs (181 atoms): 24 to 49 s each on one H100."]}